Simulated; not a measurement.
{"formula": "Ni2AsTe2", "space_group": "P6_3/mmc", "property": "relaxed structure and formation energy", "method": {"name": "r²SCAN+rVV10", "program": "dft", "known_error": "On layered crystals in our tests, it missed measured formation enthalpies by 0.08 eV per atom and volumes by 1.9% on average. Its competing phases and elements may have used any of our builds. Put on one zero, their energies agreed within 0.13 meV per atom in nine of ten, but about one magnetic run in fifty ended in another state."}, "notes": ["A learned potential took the relaxation's first steps, and DFT finished it. No distortion of lower symmetry was looked for, except any that an order of spins or orbitals brings, so the crystal may be unstable against one.", "The values with spin–orbit coupling rest on a further run, with no atom moved. All the others leave it out.", "The hull is built from a list of measured and predicted phases of these elements, in the same method. Most of those were relaxed by a learned potential and then loosely by DFT, which in a few left the potential's cell as it was.", "In our tests the cohesive energies of 22 transition metals missed by 0.4 eV per atom on average, and a compound carries its elements' errors in proportion.", "The states at the Fermi level are averaged over about 0.1 eV.", "The formation energy is relative to ferromagnetic fcc Ni, grey As and trigonal Te.", "Our list of phases has no other structure of this formula, so none was compared."], "values": {"formation_energy_eV_per_atom": -0.264, "energy_above_hull_meV_per_atom": 10, "cohesive_energy_eV_per_atom": 3.84, "band_gap_eV": 0.0, "states_at_fermi_level_per_eV_per_atom": 0.58, "unenhanced_sommerfeld_coefficient_mJ_per_K2_per_mol_of_atoms": 1.36, "density_g_per_cm3": 7.47, "volume_Å3_per_atom": 19.9, "magnetic_order": "none", "formation_energy_with_spin_orbit_eV_per_atom": -0.262, "band_gap_with_spin_orbit_eV": 0.0, "states_at_fermi_level_with_spin_orbit_per_eV_per_atom": 0.56, "dimensions_of_bonding": 2, "is_polar": false, "nearest_neighbours_Å": {"Ni–Ni": 2.46, "Ni–As": 2.48, "Ni–Te": 2.52}, "neighbours": {"Ni": "1 Ni at 2.46 Å, 3 As at 2.48 Å and 3 Te at 2.52 Å [NiAs₃Te₃ octahedron, angles 83 to 97°]", "As": "6 Ni at 2.48 Å", "Te": "3 Ni at 2.52 Å"}, "lowest_mixture_of_other_formulas": [{"formula": "NiTe2", "space_group": "P-3m1", "share_of_atoms": 0.6, "formation_energy_eV_per_atom": -0.245, "structure_is_from": "the Materials Project"}, {"formula": "Ni11As8", "space_group": "P4_12_12", "share_of_atoms": 0.271, "formation_energy_eV_per_atom": -0.325, "structure_is_from": "the Materials Project"}, {"formula": "NiAs2", "space_group": "Pnnm", "share_of_atoms": 0.129, "formation_energy_eV_per_atom": -0.299, "structure_is_from": "the Materials Project"}], "energy_above_that_mixture_meV_per_atom": 10}, "structure": {"cell": {"a": 3.729, "c": 16.527}, "sites": [["Ni", "4e", 0, 0, 0.1754], ["As", "2c", "1/3", "2/3", 0.25], ["Te", "4f", "1/3", "2/3", 0.5965]], "relaxed_in": "r²SCAN+rVV10", "before_relaxation": {"source": "a calculated one, made by putting other elements into a structure from the Materials Project or the Crystallography Open Database and relaxing it with the learned potential PET-OMat", "space_group": "P6_3/mmc", "cell": {"a": 3.791, "c": 15.876}, "sites": [["Ni", "4e", 0, 0, 0.1715], ["As", "2c", "1/3", "2/3", 0.25], ["Te", "4f", "1/3", "2/3", 0.5904]]}}, "notes_on_the_results": {"notes": ["Through its 3 As and 3 Te, Ni shares a face with 1 Ni, edges with 6 Ni, and corners with 6 Ni (Ni–As–Ni 129°).", "The strongest bonds, judged by their lengths, form layers, and the shortest contact between those is Te–Te at 3.85 Å.", "No lower state came from starting with parallel or opposed spins."]}, "run_times": {"relaxation_and_ground_state": ["The learned potential PET-OMat, first guess at the structure, which DFT may not use (10 atoms): 9 s on 4 vCPUs (AMD EPYC).", "r²SCAN+rVV10 single point, 10 runs: from 7 s (10 atoms, 300 k-points, light settings) to 87 s (20 atoms, 150 k-points, spin-polarised, light settings) on 4 vCPUs, summing to 5.5 min.", "r²SCAN+rVV10 relaxation, 2 runs (10 atoms): 15 s (507 k-points, 4 steps) and 59 s (300 k-points, 10 steps) on 4 vCPUs (Intel Xeon).", "r²SCAN+rVV10 single point with band energies (10 atoms, 363 k-points, bands at 108 k-points): 25 s on 4 vCPUs (AMD EPYC 9R45).", "r²SCAN+rVV10 single point with density of states (10 atoms, 128 k-points, 1,024-point k-mesh for the density of states): 12 s on 4 vCPUs (AMD EPYC).", "r²SCAN+rVV10+SOC single point with density of states (10 atoms, 128 k-points, 1,024-point k-mesh for the density of states): 51 s on 4 vCPUs (AMD EPYC).", "Together these used 33 vCPU-minutes."]}}